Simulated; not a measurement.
{"formula": "BaIr4B4", "space_group": "P4_2/n", "property": "relaxed structure and formation energy", "method": {"name": "r²SCAN", "program": "our DFT code", "known_error": "On alloys and other crystals with few anions or none in our tests, it missed measured formation enthalpies by 0.05 eV per atom and volumes by 1.5% on average. Its competing phases and elements may have used any of our builds. Put on one zero, their energies agreed within 0.13 meV per atom in nine of ten, but about one magnetic run in fifty ended in another state."}, "notes": ["A learned potential took the relaxation's first steps, and DFT finished it. No distortion of lower symmetry was looked for, except any that an order of spins or orbitals brings, so the crystal may be unstable against one.", "The values with spin–orbit coupling rest on a further run, with no atom moved. All the others leave it out. In our tests on six compounds, our DFT code and VASP differed by 0.01 eV per atom on average in the coupling's effect on the formation energy.", "The hull is built from a list of measured and predicted phases of these elements, in the same method. Most of those were relaxed by a learned potential and then loosely by DFT, which in a few left the potential's cell as it was.", "In our tests the cohesive energies of 22 transition metals missed by 0.4 eV per atom on average, and a compound carries its elements' errors in proportion.", "The states at the Fermi level are averaged over about 0.1 eV.", "The formation energy is relative to bcc Ba, fcc Ir and α-rhombohedral B."], "structure": {"origin_choice": 2, "cell": {"a": 7.853, "c": 3.923}, "sites": [["Ba", "2a", 0.25, 0.25, 0.25], ["Ir", "8g", 0.0961, 0.6401, 0.1511], ["B", "8g", 0.0302, 0.9088, 0.1492]], "relaxed_in": "r²SCAN", "before_relaxation": {"source": "a calculated one from the Alexandria database", "space_group": "P4_2/n", "origin_choice": 2, "cell": {"a": 7.902, "c": 3.954}, "sites": [["Ba", "2a", 0.25, 0.25, 0.25], ["Ir", "8g", 0.0963, 0.64, 0.1506], ["B", "8g", 0.0306, 0.9091, 0.1487]]}}, "values": {"formation_energy_eV_per_atom": -0.448, "energy_above_hull_meV_per_atom": 39, "cohesive_energy_eV_per_atom": 6.59, "band_gap_eV": 0.0, "states_at_fermi_level_per_eV_per_atom": 0.48, "unenhanced_sommerfeld_coefficient_mJ_per_K2_per_mol_of_atoms": 1.12, "density_g_per_cm3": 13.03, "volume_Å3_per_atom": 13.44, "magnetic_order": "none", "formation_energy_with_spin_orbit_eV_per_atom": -0.433, "band_gap_with_spin_orbit_eV": 0.0, "states_at_fermi_level_with_spin_orbit_per_eV_per_atom": 0.45, "dimensions_of_bonding": 3, "is_polar": false, "nearest_neighbours_Å": {"B–B": 1.91, "Ir–B": 2.14, "Ba–B": 2.97}, "neighbours": {"Ba": "12 B (4 at 2.97, 4 at 3.21 and 4 at 3.46 Å) and 12 Ir (4 at 3.26, 4 at 3.32 and 4 at 3.69 Å)", "Ir": "4 B (2 at 2.14, 1 at 2.15 and 1 at 2.17 Å), 6 Ir (4 at 2.87, 1 at 2.92 and 1 at 2.97 Å) and 3 Ba (1 at 3.26, 1 at 3.32 and 1 at 3.69 Å)", "B": "1 B at 1.91 Å, 4 Ir (2 at 2.14, 1 at 2.15 and 1 at 2.17 Å) and 3 Ba (1 at 2.97, 1 at 3.21 and 1 at 3.46 Å)"}, "shortest_distances_of_other_pairs_Å": {"Ba–Ba": 3.92}, "lowest_mixture_of_other_formulas": [{"formula": "BaIr2B2", "space_group": "I4/mmm", "share_of_atoms": 0.556, "formation_energy_eV_per_atom": -0.604, "structure_is_from": "the Materials Project"}, {"formula": "IrB", "space_group": "Cmcm", "share_of_atoms": 0.444, "formation_energy_eV_per_atom": -0.26, "structure_is_by_analogy": true}], "energy_above_that_mixture_meV_per_atom": 3}, "notes_on_the_results": {"notes": ["The crystal lies 39 meV per atom above another structure of this formula, one from our own calculations in space group P-1. That structure has a formation energy of −0.487 eV per atom and 13.9 Å³ per atom, and is listed with 9 atoms in its primitive cell. On its own mesh of k-points, that structure's gap is zero in r²SCAN.", "The relaxed crystal is itself among the listed phases, one from Alexandria.", "No lower state came from starting with parallel or opposed spins."]}, "run_times": {"relaxation_and_ground_state": ["The learned potential PET-MAD, first guess at the structure, which DFT may not use (18 atoms): 11 s on 4 vCPUs (Intel Xeon).", "Our DFT code, r²SCAN single point, 3 runs (18 atoms): from 14 s (192 k-points, light settings) to 18 s (160 k-points, light settings) on 4 vCPUs (AMD EPYC), summing to 47 s.", "Our DFT code, r²SCAN single point, 10 runs: from 8 s to 25 s (both of those: 18 atoms, 160 k-points, spin-polarised, light settings) on 16 vCPUs (AMD EPYC), summing to 2.5 min.", "Our DFT code, r²SCAN relaxation (18 atoms, 160 k-points, 7 steps): 14 s on 16 vCPUs (AMD EPYC).", "Our DFT code, r²SCAN single point with band energies (18 atoms, 180 k-points, bands at 152 k-points): 20 s on 16 vCPUs (AMD EPYC).", "Our DFT code, r²SCAN single point with density of states (18 atoms, 108 k-points, 864-point k-mesh for the density of states): 19 s on 16 vCPUs (AMD EPYC).", "Our DFT code, r²SCAN+SOC single point with density of states (18 atoms, 108 k-points, 864-point k-mesh for the density of states): 33 s on 16 vCPUs (AMD EPYC).", "Together these used 66 vCPU-minutes."]}}